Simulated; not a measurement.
{"material": "LaPd₅ on 6H-SiC(000-1)", "family": "contacts to silicon carbide", "design": {"semiconductor": "6H-SiC", "face": "(000-1)", "contact": "LaPd5"}, "name": "LaPd₅ on 6H-SiC(000-1)", "semiconductor": "6H-SiC", "semiconductor_face": "(000-1)", "contact": "LaPd5", "contact_structure": "relaxed from COD 1522597", "contact_space_group": "P6/mmm", "spin": "none, so any magnetic order is left out", "terminating_element": null, "segregated_element": null, "method": "Periodic cells of alternating semiconductor and contact, each with two interfaces and its own orientation of the contact, which takes the strain. The learned potential PET-MAD chose each cell's endings and arrangement. Our DFT code then relaxed all but the semiconductor's middle in r²SCAN (with that build's own PAW datasets, at 480 eV). That build's own runs of the bulk crystals set its energies and levels against tables of the crystals' lattices, energies of formation and HSE06 band edges. Those tables and the comparison with measurements were made beforehand, with older builds of our DFT code. The potential searched the cell twice, on slabs with 6 and with 12 Å of the contact, and the first structure was kept unless the second was over 0.02 J/m² lower by that potential. A barrier joins r²SCAN's Fermi level to the bulk's HSE06 band edges through the electrostatic potential in that middle, with spin–orbit coupling in the valence edge. It is the named face's, and the interface energy is the mean of that face's and the opposite one's. The interface energy is against the bulk semiconductor and the strained contact, whose strain energy is the learned potential's, at the chemical potentials given, which are in the middle of any range that is left free, and against the pure element for any added atoms. That with no reservoir has each cell at the potentials that favour it least, of those that the two crystals allow. A relaxation has settled once its forces are under 0.12 eV/Å and the next step promises under 0.03 eV, or once they are under 0.35 eV/Å and two steps have gained under 0.03 eV.", "check_against_measurements": {"summary": "This method failed its comparison with measurements on such contacts. Against 8 published barriers of cleanly laid or reacted contacts on bare 6H-SiC, it was 0.39 eV off (root mean square), and 0.18 eV too high on average. Seven more, on oxygen-covered 3C-SiC, were 0.71 eV too low. Over all 15, the difference between two contacts was 0.51 eV off, which is worse than the 0.41 eV of predicting none, and had the right sign in only 12 of 23 pairs that differ by 0.2 eV or more. Most compounds, and interface energies, are unchecked. The calculated gaps are 0.11 to 0.14 eV under the measured ones in Hara's thesis (Kyoto University). So these values are this method's, and aren't known to be a real contact's.", "properties": {}}, "notes": ["with one cell, the barrier is that of the arrangement found, and another search could give a different one", "on this polar face the barrier is rough, as the potential's slope in the semiconductor's middle is followed in a straight line to the face", "every interface is clean and at 0 K; the search lets the outer 3 to 4 Å of each crystal mix, which for a reactive metal can take up most or all of the contact, as that may be only 11 Å thick", "the search is short and can miss the lowest arrangement, and the barriers have no image lowering or band bending", "the k-mesh is shifted to leave out the zone's centre, so states at a band's very edge aren't sampled; a negative barrier means that the Fermi level lies in the band, and its size is rough", "VASP supplied the band edges' small steps from the k-mesh to the true extrema, and the spin–orbit shift", "the search could add or remove outer atoms, so the element that meets the contact needn't be the one that usually ends this face"], "electron_barrier_eV": 1.03, "hole_barrier_eV": 1.88, "hse06_band_gap_eV": 2.91, "interface_energy_J_per_m2": 0.25, "interface_energy_with_no_reservoir_J_per_m2": 1.07, "values_are": "means over the cells", "cells_without_a_result": 0, "barrier_standard_error_eV": 0.27, "barrier_standard_error_is": "from the 0.27 eV by which such a contact's cells usually scatter", "chemical_potentials_against_the_elements_eV": {"Si": -0.36, "C": -0.36, "La": -1.82, "Pd": -0.36}, "cells": [{"contact_face": "(0001)", "contact_strains_percent": [-0.3, -0.3], "area_angstrom2": 24.6, "formula": "C24La3Pd18Si28", "electron_barrier_eV": 1.03, "hole_barrier_eV": 1.88, "interface_energy_J_per_m2": 0.25, "rough_electron_barrier_at_the_opposite_face_eV": 1.31, "k_mesh": [6, 6, 1], "largest_force_eV_per_angstrom": 0.045, "relaxation_settled": true, "thickest_mixed_layer_angstrom": 0.5, "contact_atoms": 21, "contact_atoms_over_3.6_angstrom_from_the_semiconductors": 12, "structure_from_the_learned_potential": {"lattice_angstrom": [[4.615, 2.664, 0.0], [-4.615, 2.664, 0.0], [3.074, -0.3, 37.744]], "species": ["La", "Pd", "Pd", "Si", "Pd", "Pd", "Pd", "Si", "Si", "Si", "C", "C", "C", "Si", "Si", "Si", "C", "C", "C", "Si", "Si", "Si", "C", "C", "C", "Si", "Si", "Si", "C", "C", "C", "Si", "Si", "Si", "C", "C", "C", "Si", "Si", "Si", "C", "C", "C", "Si", "Si", "Si", "C", "C", "C", "Si", "Si", "Si", "C", "C", "C", "Si", "Si", "Si", "Pd", "Pd", "Pd", "Pd", "Pd", "La", "Pd", "Pd", "Pd", "La", "Pd", "Pd", "Pd", "Pd", "Pd"], "cartesian_positions_angstrom": [[-1.538, 2.943, -15.734], [1.59, 2.947, -15.081], [-0.043, 0.282, -15.081], [3.08, 3.407, -13.195], [0.43, 1.942, -12.74], [1.118, 4.609, -12.739], [-1.53, 3.839, -12.634], [1.522, 4.453, -10.419], [0.018, 1.787, -10.419], [-1.537, 4.421, -10.366], [-1.538, 0.894, -9.81], [0.006, 3.552, -9.743], [-3.08, 3.553, -9.742], [3.077, 3.556, -7.89], [0.003, 3.553, -7.858], [-3.078, 3.553, -7.857], [-1.538, 2.661, -7.25], [4.61, 2.668, -7.249], [1.544, 2.668, -7.249], [-1.537, 2.663, -5.352], [-0.002, 0.003, -5.352], [1.542, 2.667, -5.352], [1.539, 0.889, -4.721], [-1.538, 0.889, -4.717], [0.001, 3.553, -4.721], [1.538, 0.888, -2.831], [-1.538, 0.888, -2.831], [-0.0, 3.553, -2.831], [-0.0, 1.776, -2.204], [1.538, 4.441, -2.204], [-1.538, 4.441, -2.204], [-0.0, 1.776, -0.317], [1.538, 4.441, -0.317], [-1.538, 4.441, -0.317], [-1.538, 2.664, 0.307], [0.0, 0.0, 0.307], [1.538, 2.664, 0.307], [-1.538, 2.664, 2.2], [0.0, 0.0, 2.2], [1.538, 2.664, 2.2], [-0.0, 1.776, 2.831], [1.538, 4.441, 2.831], [-1.538, 4.441, 2.831], [-0.0, 1.774, 4.712], [1.538, 4.438, 4.715], [-1.539, 4.439, 4.712], [1.538, 0.888, 5.348], [-1.537, 0.884, 5.349], [-0.002, 3.548, 5.349], [1.538, 0.89, 7.231], [-1.537, 0.882, 7.232], [-0.002, 3.547, 7.232], [0.0, -0.004, 7.859], [-1.539, 2.66, 7.858], [1.537, 2.663, 7.87], [-1.815, 2.502, 9.718], [-4.334, 2.502, 9.719], [1.54, 2.96, 9.742], [-0.262, 3.427, 11.21], [-1.274, 0.763, 11.211], [1.541, 1.161, 11.233], [0.073, 5.271, 13.417], [-1.606, 2.603, 13.418], [1.538, 2.656, 13.971], [-0.784, 3.98, 15.737], [-3.073, 2.619, 15.776], [-0.744, 1.316, 15.737], [1.534, 2.636, 18.0], [-0.028, 5.3, 18.032], [-1.51, 2.634, 18.032], [-0.748, 3.964, 20.332], [-3.074, 2.663, 20.278], [-0.783, 1.3, 20.334]]}, "structure_relaxed_in_r2scan": {"lattice_angstrom": [[4.615, 2.664, 0.0], [-4.615, 2.664, 0.0], [3.076, -0.264, 37.717]], "species": ["La", "Pd", "Pd", "Si", "Pd", "Pd", "Pd", "Si", "Si", "Si", "C", "C", "C", "Si", "Si", "Si", "C", "C", "C", "Si", "Si", "Si", "C", "C", "C", "Si", "Si", "Si", "C", "C", "C", "Si", "Si", "Si", "C", "C", "C", "Si", "Si", "Si", "C", "C", "C", "Si", "Si", "Si", "C", "C", "C", "Si", "Si", "Si", "C", "C", "C", "Si", "Si", "Si", "Pd", "Pd", "Pd", "Pd", "Pd", "La", "Pd", "Pd", "Pd", "La", "Pd", "Pd", "Pd", "Pd", "Pd"], "cartesian_positions_angstrom": [[-1.536, 2.898, -15.692], [1.613, 2.878, -15.067], [-0.07, 0.214, -15.067], [3.079, 3.351, -13.145], [0.426, 1.863, -12.757], [1.118, 4.528, -12.757], [-1.536, 3.78, -12.617], [1.526, 4.467, -10.431], [0.014, 1.803, -10.431], [-1.538, 4.442, -10.373], [-1.538, 0.908, -9.802], [0.005, 3.568, -9.745], [-3.08, 3.568, -9.744], [3.077, 3.566, -7.892], [0.003, 3.564, -7.861], [-3.079, 3.564, -7.861], [-1.538, 2.672, -7.246], [4.611, 2.677, -7.244], [1.544, 2.677, -7.244], [-1.538, 2.668, -5.352], [-0.002, 0.007, -5.351], [1.541, 2.672, -5.351], [1.538, 0.893, -4.72], [-1.538, 0.894, -4.716], [0.0, 3.558, -4.72], [1.538, 0.888, -2.831], [-1.538, 0.888, -2.831], [0.0, 3.553, -2.831], [0.0, 1.776, -2.204], [1.538, 4.441, -2.204], [-1.538, 4.441, -2.204], [0.0, 1.776, -0.317], [1.538, 4.441, -0.317], [-1.538, 4.441, -0.317], [-1.538, 2.664, 0.307], [0.0, 0.0, 0.307], [1.538, 2.664, 0.307], [-1.538, 2.664, 2.2], [0.0, 0.0, 2.2], [1.538, 2.664, 2.2], [0.0, 1.776, 2.831], [1.538, 4.441, 2.831], [-1.538, 4.441, 2.831], [-0.0, 1.777, 4.716], [1.539, 4.442, 4.719], [-1.538, 4.441, 4.716], [1.538, 0.893, 5.347], [-1.537, 0.887, 5.347], [-0.001, 3.552, 5.347], [1.538, 0.893, 7.234], [-1.536, 0.882, 7.233], [-0.001, 3.548, 7.233], [0.001, -0.004, 7.855], [-1.539, 2.66, 7.854], [1.538, 2.669, 7.873], [-1.818, 2.503, 9.71], [-4.334, 2.503, 9.71], [1.539, 2.961, 9.752], [-0.287, 3.435, 11.206], [-1.25, 0.77, 11.207], [1.539, 1.156, 11.239], [0.076, 5.262, 13.42], [-1.611, 2.597, 13.42], [1.54, 2.638, 13.971], [-0.798, 3.97, 15.74], [-3.075, 2.595, 15.778], [-0.737, 1.306, 15.74], [1.54, 2.632, 17.984], [-0.021, 5.289, 18.04], [-1.513, 2.624, 18.04], [-0.715, 3.942, 20.337], [-3.075, 2.714, 20.279], [-0.82, 1.278, 20.337]]}}], "notes_on_the_results": {"notes": ["the search could add or remove atoms at the chemical potentials given, as if from a reservoir, and the interface energy includes what that gained; had the two crystals been their only source, with pure elements left over, the same cells would give 1.07 J/m², or less if those elements reacted in turn"]}, "run_times": ["structure search with the learned potential PET-MAD, 2 runs (80 to 157 atoms): 351 to 955 s each on 16 vCPUs (AMD EPYC).", "structure search with the learned potential PET-MAD (73 atoms): 624 s on 16 vCPUs (AMD EPYC).", "r²SCAN relaxation of a contact's cell in our DFT code (73 atoms): 386 s on 16 vCPUs (Intel Xeon).", "r²SCAN single point of a contact's cell in our DFT code (73 atoms): 264 s on 16 vCPUs (Intel Xeon).", "r²SCAN single point of the bulk semiconductor in our DFT code (12 atoms): 5 s on 16 vCPUs (AMD EPYC).", "r²SCAN single points of the bulk references in our DFT code, 5 runs (1 to 12 atoms): 3 to 32 s each on 8 vCPUs (AMD EPYC, Intel Xeon).", "r²SCAN single points of the bulk references in our DFT code (2 atoms): 4 s on 16 vCPUs (AMD EPYC)."]}